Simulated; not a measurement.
{"title": "Diffusion of Si through RuTi, by Ti vacancies", "series": ["Guests in RuTi, on the Ti site", "Si in intermetallic compounds, on a host atom's site"], "method": "Plane-wave PAW DFT in our DFT code, in a neutral periodic cell of the ideal crystal, of fixed size, at 0 K, with no zero-point energy or spin–orbit coupling. The learned potential PET-OMat-S 1.0 proposed starting structures, and gives none of the values. r²SCAN relaxed them with quicker settings: a 2×2×2 k-mesh, a smearing of 0.2 eV, coarser grids, larger cores for a host's late metals, and plane waves that fade out around 390 eV. r²SCAN's energies are single points at those structures, on a 5×5×5 mesh (interpolated from a coarser one) with that cutoff at 450 eV and a search for lower electronic and magnetic states, and are extrapolated from a smearing of 0.1 eV to none. PBEsol, RPBE and optB86b-vdW gave single points on the coarse mesh, with spin only where r²SCAN has moments and with those structures stretched to each one's own lattice, and take r²SCAN's correction for the mesh.", "search": "The potential found 7 forms and tried 28 paths between them. r²SCAN then made 8 relaxations, screened the saddles that could matter by single points, and made 2 climbing-image elastic bands, from bent starts. No saddle's vibrations were calculated. The search allows one vacancy, within 5.6 Å of the guest, and at most one host atom on a wrong site, so it leaves out clusters of vacancies. This is diffusion through the perfect lattice, while in a real film grain boundaries are often much faster.", "definitions": "The migration barrier is the highest saddle of the lowest path found on which the guest can travel without end, over the defect's lowest form. The pair has to travel as a whole, so the vacancy must also get round the guest, or leave it and come back. A binding energy is positive where the two attract. The activation energies are the highest saddle over the lone guest on its site, with and without the cost of making the vacancy, and hold at low temperature while few guests are paired. But where a vacancy costs less than the binding energy, most guests on these sites are paired in equilibrium, so the one with equilibrium vacancies counts from the pair, and equals the migration barrier. Clusters aren't allowed for. A guest that prefers another sort of site has to pay that difference too. A removed host atom goes to a reservoir at either of two limits. Each is where the host meets that pure element (hexagonal close-packed Ru; hexagonal close-packed Ti) or, if that comes first, where the other element's vacancies cost nothing. Each method has its own limits, which are named as in r²SCAN. These are outer bounds, which ignore antisites, the host's other compounds and any that the guest would form. A relaxation volume is by how much the defect would swell a free crystal, and directions are on the conventional cell's three axes.", "known_errors": "Against measurements, the main method's activation energies with equilibrium vacancies, taken at a pure element's chemical potential or midway between the two and not at these records' narrower limits, were 51% off on average (2.25 eV, and at worst 101% too high, for Mo in MoSi₂) for 10 cases in TiC, ZrC, NbC, NiAl, MoSi₂, TiSi₂, CoSi₂ and TiN, and 9 were too high. That misses our mark for the values. The other functionals erred alike. The cell's size and the search's limits explain a part. The rest, which wasn't tested, is probably that real samples are off stoichiometry, and diffuse by clusters of defects or along boundaries. So diffusion in a real film may be many decades faster. The barrier wasn't checked apart from the other terms. In tests, a final mesh 1.6 times as dense moved 9 barriers by 0.01 eV on average (0.4% of their size, and 0.03 eV at most), and 21 vacancies' formation energies by 0.03 eV on average (1.4% of their size, and 0.13 eV at most). Cells of twice the size moved 14 barriers by 0.09 eV on average (3.0% of their size, and 0.39 eV at most), and 12 vacancies' formation energies by 0.07 eV on average (2.3% of their size, and 0.29 eV at most). VASP in our DFT code's place moved 7 barriers by 0.01 eV on average (0.3% of their size, and 0.02 eV at most), and 4 vacancies' formation energies by 0.01 eV on average (0.3% of their size, and 0.02 eV at most). The search can miss a lower path or form. Of 53 routes that a test searched again, twice as hard and with other potentials, 4 ended with a saddle or a resting form over 0.1 eV lower, and 2 with one that much higher, by up to 23% of the barrier. Binding energies are less sure in proportion. The denser mesh moved 7 of them by 0.03 eV on average (9% of their size, and 0.06 eV at most), and the larger cells moved 10 by 0.04 eV (10%, and 0.14 eV at most).", "doubts": ["Some of these results are doubtful; see the notes after them."], "host": {"name": "RuTi", "structure": "CsCl type", "space_group": "Pm-3m (221)", "r²SCAN lattice constants, Å": [3.066, 3.066, 3.066], "r²SCAN bulk modulus, GPa": 229, "supercell": "108 sites, at least 13.01 Å from their images", "formation energy, eV per atom": {"r²SCAN": -0.85, "PBEsol": -0.75, "RPBE": -0.74, "optB86b-vdW": -0.76}, "r²SCAN mean Bader charges, e": {"Ru": -1.45, "Ti": 1.45}, "r²SCAN chemical potentials, in eV from the pure elements'": {"Ru-rich": {"Ru": 0.0, "Ti": -1.7}, "Ti-rich": {"Ru": -1.7, "Ti": 0.0}}}, "values": {"migration barrier, eV": {"r²SCAN": 2.71, "PBEsol": 2.71, "RPBE": 2.51, "optB86b-vdW": 2.64}, "vacancy's formation energy, eV": {"against pure Ti": {"r²SCAN": 3.86, "PBEsol": 3.66, "RPBE": 3.38, "optB86b-vdW": 3.44}, "Ru-rich": {"r²SCAN": 2.16, "PBEsol": 2.15, "RPBE": 1.9, "optB86b-vdW": 1.91}, "Ti-rich": {"r²SCAN": 3.86, "PBEsol": 3.66, "RPBE": 3.38, "optB86b-vdW": 3.44}}, "activation energy with equilibrium vacancies, eV": {"Ru-rich": {"r²SCAN": 4.89, "PBEsol": 4.92, "RPBE": 4.43, "optB86b-vdW": 4.6}, "Ti-rich": {"r²SCAN": 6.59, "PBEsol": 6.43, "RPBE": 5.91, "optB86b-vdW": 6.13}}, "binding energy of the lowest pair, eV": {"r²SCAN": -0.02, "PBEsol": -0.05, "RPBE": -0.02, "optB86b-vdW": -0.05}, "activation energy at a fixed concentration of vacancies, eV": {"r²SCAN": 2.73, "PBEsol": 2.77, "RPBE": 2.53, "optB86b-vdW": 2.69}, "r²SCAN binding energy of a pair 5.31 Å apart, partly with the quicker settings, eV": -0.08, "the path's highest hop that moves the guest": {"in which": "the guest moves 2.97 Å", "its top over the lowest pair, eV": {"r²SCAN": 1.83, "PBEsol": 1.92, "RPBE": 1.66, "optB86b-vdW": 1.76}}, "directions": "That barrier is for travel in all three dimensions.", "agreement": "r²SCAN, PBEsol, RPBE and optB86b-vdW put the migration barrier from 2.51 to 2.71 eV, a spread of 7% of r²SCAN's value."}, "rates": {"about": "Each is log₁₀ of a rate in s⁻¹, as ν exp(−E/kT) with that functional's energy. ν is 5.8 THz, the frequency in a sine-shaped well of the limiting hop's r²SCAN height, length and mass. That leaves out the entropy and the number of equivalent hops, which can add two or more decades, and an error of 0.1 eV is 0.75 decades at 400 °C.", "one pair's passages over the highest saddle": {"100 °C": {"r²SCAN": -23.8, "PBEsol": -23.9, "RPBE": -21.1, "optB86b-vdW": -22.9}, "400 °C": {"r²SCAN": -7.5, "PBEsol": -7.6, "RPBE": -6.0, "optB86b-vdW": -7.0}, "800 °C": {"r²SCAN": 0.0, "PBEsol": 0.0, "RPBE": 1.0, "optB86b-vdW": 0.4}}}, "the lowest form, in r²SCAN": {"form": "The guest is on a site of Ti, 0.05 Å from its centre. Empty site: Ti (3.0 Å from the guest).", "guest's nearest atoms' distances, Å": {"Ru": [2.59, 2.59, 2.59, 2.59, 2.66, 2.67, 2.67, 2.67], "Ti": [3.0, 3.0, 3.01, 3.01, 3.07]}, "guest's Bader charge, e": 0.16, "guest's Bader volume, Å³": 13.1, "guest's moment, μB": 0.0, "relaxation volume, Å³": -10.7, "atoms around the guest (x y z from it, Å)": "Ru 1.52 -1.45 -1.52; Ru -1.52 -1.45 -1.52; Ru 1.52 -1.45 1.52; Ru -1.52 -1.45 1.52; Ru 1.52 1.58 -1.52; Ru -1.52 1.58 -1.52; Ru 1.52 1.58 1.52; Ru -1.52 1.58 1.52; Ti 3.00 0.04 0.00; Ti -3.00 0.04 0.00; Ti 0.00 0.04 -3.01; Ti 0.00 0.04 3.01; Ti 0.00 3.07 0.00"}, "the highest saddle, in r²SCAN": {"on a hop in which": "an atom of Ti moves 2.87 Å", "that atom's nearest atoms' distances, Å": {"Ru": [2.36, 2.36, 2.36, 2.36]}, "guest's nearest atoms' distances, Å": {"Ru": [2.6, 2.6, 2.62, 2.62, 2.63, 2.63, 2.65, 2.65], "Ti": [2.98, 3.02, 3.04, 3.04, 3.05]}, "guest's Bader charge, e": 0.17, "guest's Bader volume, Å³": 13.0, "guest's moment, μB": 0.0, "relaxation volume, Å³": -5.4, "atoms around the guest (x y z from it, Å)": "Ru 1.49 -1.50 -1.52; Ru 1.49 -1.50 1.52; Ru -1.52 -1.39 -1.62; Ru -1.52 -1.39 1.62; Ru 1.50 1.53 1.52; Ru 1.50 1.53 -1.52; Ru -1.54 1.54 1.51; Ru -1.54 1.54 -1.51; Ti 2.98 -0.02 0.00; Ti -0.02 3.02 0.00; Ti 0.00 0.02 3.04; Ti 0.00 0.02 -3.04; Ti -3.05 -0.06 0.00; Ti -1.52 -3.10 0.00"}, "path": {"about": "Energies here are r²SCAN's with the quicker settings, over form A, which is the lowest with the final ones. These hops can be repeated without end, and each round advances the guest by 2.17 Å along [1 1 0] on average.", "forms": {"A": {"energy, eV": 0.0, "form": "The guest is on a site of Ti, 0.05 Å from its centre. Empty site: Ti (3.0 Å from the guest)."}, "B": {"energy, eV": 0.02, "form": "The guest is on a site of Ti, 0.01 Å from its centre. Empty site: Ti (4.3 Å from the guest)."}}, "hops": [{"from": "A", "to": "B", "in which": "an atom of Ti moves 2.87 Å", "top, eV": 2.72}, {"from": "B", "to": "A", "in which": "an atom of Ti moves 2.87 Å", "top, eV": 2.72}, {"from": "A", "to": "A", "in which": "the guest moves 2.97 Å", "top, eV": 1.82}]}, "notes_on_the_results": {"doubts": ["A host atom's hop limits the path, and atoms can take wrong sites well under its top. Cycles with two host atoms on wrong sites weren't tried, so the barrier is an upper bound."]}, "run_times": ["r²SCAN relaxation of the perfect supercell, in our DFT code (108 atoms): 68 s on 16 vCPUs (AMD EPYC).", "r²SCAN single points at the full cutoff, on the fine mesh with a search for lower electronic states, and on the coarse mesh, in our DFT code, 7 runs (107 to 108 atoms): 961 to 3,842 s each on 16 vCPUs (AMD EPYC, Intel Xeon).", "single points in PBEsol, RPBE, optB86b-vdW, in our DFT code, 4 runs (107 to 108 atoms): 192 to 5,620 s each on 8 vCPUs (AMD EPYC, Intel Xeon).", "relaxations of a reference crystal or molecule in each functional, in our DFT code, 8 runs (2 to 8 atoms): 6 to 13 s each on 8 vCPUs (AMD EPYC).", "a search for forms and paths with the learned potential PET-OMat-S 1.0, which only proposes structures (107 atoms): 510 s on 8 vCPUs (AMD EPYC).", "a stretch of the search for the lowest path, which is many r²SCAN relaxations and elastic bands, in our DFT code (107 atoms): 946 s on 16 vCPUs (AMD EPYC).", "a search for single sites' forms with the learned potential PET-OMat-S 1.0, which only proposes structures, 2 runs (107 to 108 atoms): 50 to 243 s each on 4 vCPUs (AMD EPYC).", "r²SCAN relaxations of one site, in our DFT code, 2 runs (107 to 108 atoms): 157 to 251 s each on 8 vCPUs (AMD EPYC, Intel Xeon)."]}